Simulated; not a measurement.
{"material": "ZrO2 with Si on 6.25% of the cation sites and Ce on 6.25% of the cation sites, stress-free", "series": ["Fluorite oxides with 2 Si on cation sites and 2 Ce on cation sites, in a cell of 32 formula units, stress-free: the host changes", "ZrO2 with n Si on cation sites and n Ce on cation sites, in a cell of 32 formula units, stress-free: the number n changes", "ZrO2 with 2 Si on cation sites and 2 X on cation sites, in a cell of 32 formula units, stress-free: the element X changes"], "method": "Plane-wave PAW DFT in our DFT code, with static nuclei, in a neutral periodic cell of 32 formula units, Zr28Si2Ce2O64. Structures were searched with the learned potential PET-MAD, which also proposed the steps, and relaxed on r²SCAN+rVV10's forces at the k-point (¼, ¼, ¼). Values in r²SCAN, PBEsol and LDA are each relaxed again in that functional, on its own lattice, and HSE06's are single points on the r²SCAN+rVV10 structures. Energies, gaps and charges are taken on four k-points that include Γ, after a search for lower electronic states, which also tries spin in the main method, and in the others if the gap is narrow. A gap is between the last filled and the first empty level there, a defect's included. The smooth cutoff is centred at 570 eV, or 510 eV in HSE06. The cell's edges are free and its angles held, but for the monoclinic phase's own. The polar phase's long axis is a, its polar and spacer layers alternate along b, and its polar axis is c. Space groups are those of the pure oxides. Each phase was tested for a plateau by relaxing its atoms further, towards 0.001 eV/Å, and then its cell if they moved, and any fall of over 0.5 meV per formula unit was kept. The cations are in one fixed quasi-random arrangement. Coordinations are Hoppe's effective ones, with their weighted bond lengths. The search for the tetragonal phase leans against forms in which Hf and Zr lose their eighth bond, and of two searches for a sevenfold phase, one that keeps it whole is preferred to one that half collapses. Two cells' levels are lined up by the mean electrostatic potential at their O atoms. There is no vibrational, surface or interface energy.", "known_errors": ["The checks against measurements give mean differences, for r²SCAN+rVV10 unless another method is named. Our marks were set beforehand. A value's is in brackets, and changes between compositions or stresses have to be within 50% of their size, with 80% going the right way.", "The polar phase's lattice constants, against measured ones of HfO2 with Ce, Y or Zr and of ZrO2: 0.6% off on 16 values (mark 1%). This met our marks.", "The HSE06 gap, against a film of Hf0.5Zr0.5O2: 6% too high on 1 value (mark 10%). This met our marks.", "The tetragonal phase's energy over the monoclinic's at 0 K, against the heats of that change in hot HfO2 and ZrO2: 28% too high on 2 values (mark 30%); the change is 98% off. This missed our marks.", "Whether the dopants with which one lab found a high remanent polarisation (Y, La, Sr, Ba, Nd, Sm and Er) favour polar over monoclinic HfO2, at 6.25%, more than those with a low one (Al, Ga, In, Mg, Co and Ni): 42 of 42 pairs go the right way. This met our marks. The order within either group wasn't tested.", "Which way HfO2's phases move with more Y, Sr, Ba, Mg or Ce, against experiment: 5 of 6 go the right way. This met our marks. The wrong one is Mg's.", "Other dopants weren't checked, nor the effects of vacancies or strain.", "VASP's r²SCAN+rVV10 differs by 6% on 23 energies (of 36 meV per formula unit on average).", "In undoped crystals, on 33 energies (of 47 meV per formula unit on average), the differences from the RPA are 6% for r²SCAN+rVV10, 33% for r²SCAN, 13% for PBEsol, 35% for LDA and 50% for HSE06.", "A doped cell's stress-free phases are searched twice, the second time harder. So a lower form may remain.", "Another quasi-random arrangement of the dopants changed 84 energies between phases by 24% on average, and 28 meV per formula unit at most."], "doubts": ["Some of these results are doubtful; see the notes after them."], "energy_over_the_polar_phase_meV_per_formula_unit": {"monoclinic (P2₁/c)": {"r²SCAN+rVV10": -46.4, "PBEsol": -55.9, "LDA": -39.2, "HSE06": -76.8, "methods_agree_on_the_sign": "yes among these, but the polar phase isn't kept in r²SCAN"}, "antipolar orthorhombic (Pbca)": {"r²SCAN+rVV10": 3.7, "PBEsol": 8.2, "LDA": 7.8, "HSE06": 9.8, "methods_agree_on_the_sign": "yes among these, but the polar phase isn't kept in r²SCAN"}, "tetragonal (P4₂/nmc)": {"r²SCAN+rVV10": -97.7, "PBEsol": -90.9, "LDA": -109.5, "HSE06": -94.0, "methods_agree_on_the_sign": "yes among these, but the polar phase isn't kept in r²SCAN"}}, "lowest_of_these": {"r²SCAN+rVV10": "tetragonal", "PBEsol": "tetragonal", "LDA": "tetragonal", "HSE06": "tetragonal"}, "r²SCAN+rVV10_over_the_polar_phase_in_two_other_quasi_random_arrangements_searched_once_meV_per_formula_unit": ["no polar phase was found", {"monoclinic": -26.0, "antipolar": 24.4, "tetragonal": -68.0}], "changes": {"from": "ZrO2, stress-free", "the monoclinic (P2₁/c) phase's energy over the polar phase's, in meV per formula unit": {"r²SCAN+rVV10": -12.2, "PBEsol": -3.2, "LDA": 0.3, "HSE06": -14.1, "methods_agree_on_the_sign": "too close to tell among these, but the polar phase isn't kept in r²SCAN"}, "the antipolar orthorhombic (Pbca) phase's energy over the polar phase's, in meV per formula unit": {"r²SCAN+rVV10": 17.5, "PBEsol": 19.4, "LDA": 21.0, "HSE06": 17.2, "methods_agree_on_the_sign": "yes among these, but the polar phase isn't kept in r²SCAN"}, "the tetragonal (P4₂/nmc) phase's energy over the polar phase's, in meV per formula unit": {"r²SCAN+rVV10": -124.5, "PBEsol": -116.9, "LDA": -119.6, "HSE06": -125.7, "methods_agree_on_the_sign": "yes among these, but the polar phase isn't kept in r²SCAN"}, "the polar phase's gap, in eV": {"r²SCAN+rVV10": -2.14, "PBEsol": -1.89, "LDA": -1.87, "HSE06": -1.61, "methods_agree_on_the_sign": "yes among these, but the polar phase isn't kept in r²SCAN"}, "the polar phase's last filled and first empty levels, in eV": {"HSE06": [0.07, -1.54]}}, "phases": {"polar orthorhombic (Pca2₁)": {"search": "PET-MAD relaxed 43 starts, of which 14 kept this phase, and r²SCAN+rVV10 refined 3.", "r²SCAN+rVV10": {"a_b_c_A": [5.289, 5.071, 5.083], "volume_per_cation_site_A3": 34.08, "by_element": {"Si": {"coordination": 4.7, "bond_A": 1.775, "bader_charge_e": 3.27}, "Zr": {"coordination": 6.5, "bond_A": 2.138, "bader_charge_e": 2.69}, "Ce": {"coordination": 6.5, "bond_A": 2.25, "bader_charge_e": 2.41}, "O": {"coordination": 3.1, "bond_A": 2.096, "bader_charge_e": -1.35}}, "mean_anion_shifts_from_fluorite_A": {"tetragonal_along_a": 0.373, "polar_along_c": 0.242, "antipolar_along_c": 0.284}, "rms_shift_from_the_pure_phase_A": 0.18}, "PBEsol": {"a_b_c_A": [5.271, 5.055, 5.071]}, "LDA": {"a_b_c_A": [5.221, 5.021, 5.032]}, "gap_eV": {"r²SCAN+rVV10": 2.26, "PBEsol": 1.98, "LDA": 2.03, "HSE06": 3.91}}, "monoclinic (P2₁/c)": {"search": "PET-MAD relaxed 75 starts, of which 72 kept this phase, and r²SCAN+rVV10 refined 7.", "r²SCAN+rVV10": {"a_b_c_A": [5.389, 5.15, 5.143], "angles_deg": [90.0, 90.0, 97.9], "volume_per_cation_site_A3": 35.35, "by_element": {"Si": {"coordination": 4.4, "bond_A": 1.712, "bader_charge_e": 3.29}, "Zr": {"coordination": 6.4, "bond_A": 2.13, "bader_charge_e": 2.68}, "Ce": {"coordination": 6.5, "bond_A": 2.256, "bader_charge_e": 2.42}, "O": {"coordination": 3.0, "bond_A": 2.084, "bader_charge_e": -1.35}}}, "r²SCAN": {"a_b_c_A": [5.408, 5.166, 5.163], "angles_deg": [90.0, 90.0, 98.2]}, "PBEsol": {"a_b_c_A": [5.375, 5.144, 5.152], "angles_deg": [90.0, 90.0, 98.6]}, "LDA": {"a_b_c_A": [5.326, 5.103, 5.107], "angles_deg": [90.0, 90.0, 98.4]}, "gap_eV": {"r²SCAN+rVV10": 2.39, "r²SCAN": 2.35, "PBEsol": 2.14, "LDA": 2.2, "HSE06": 3.99}, "last_filled_and_first_empty_levels'_shifts_from_the_polar_phase_eV": {"HSE06": [-0.14, -0.06]}}, "antipolar orthorhombic (Pbca)": {"search": "PET-MAD relaxed 59 starts, of which 59 kept this phase, and r²SCAN+rVV10 refined 5.", "r²SCAN+rVV10": {"a_b_c_A": [5.258, 5.05, 5.11], "volume_per_cation_site_A3": 33.93, "by_element": {"Si": {"coordination": 4.3, "bond_A": 1.719, "bader_charge_e": 3.27}, "Zr": {"coordination": 6.7, "bond_A": 2.146, "bader_charge_e": 2.69}, "Ce": {"coordination": 6.7, "bond_A": 2.265, "bader_charge_e": 2.41}, "O": {"coordination": 3.1, "bond_A": 2.096, "bader_charge_e": -1.35}}}, "r²SCAN": {"a_b_c_A": [5.269, 5.065, 5.126]}, "PBEsol": {"a_b_c_A": [5.246, 5.04, 5.097]}, "LDA": {"a_b_c_A": [5.205, 5.004, 5.054]}, "gap_eV": {"r²SCAN+rVV10": 2.19, "r²SCAN": 2.16, "PBEsol": 1.95, "LDA": 1.99, "HSE06": 3.79}, "last_filled_and_first_empty_levels'_shifts_from_the_polar_phase_eV": {"HSE06": [0.16, 0.04]}}, "tetragonal (P4₂/nmc)": {"search": "PET-MAD relaxed 67 starts, of which 67 kept this phase, and r²SCAN+rVV10 refined 11.", "r²SCAN+rVV10": {"a_b_c_A": [5.246, 5.093, 5.083], "volume_per_cation_site_A3": 33.95, "by_element": {"Si": {"coordination": 4.0, "bond_A": 1.665, "bader_charge_e": 3.31}, "Zr": {"coordination": 6.3, "bond_A": 2.138, "bader_charge_e": 2.7}, "Ce": {"coordination": 7.4, "bond_A": 2.296, "bader_charge_e": 2.43}, "O": {"coordination": 3.0, "bond_A": 2.085, "bader_charge_e": -1.36}}, "rms_shift_from_the_pure_phase_A": 0.24, "share_of_Hf_and_Zr_with_eight_bonds_of_those_that_vacancies_allow": 0.75}, "r²SCAN": {"a_b_c_A": [5.279, 5.1, 5.098]}, "PBEsol": {"a_b_c_A": [5.115, 5.117, 5.087]}, "LDA": {"a_b_c_A": [5.074, 5.075, 5.05]}, "gap_eV": {"r²SCAN+rVV10": 2.41, "r²SCAN": 2.38, "PBEsol": 2.24, "LDA": 2.34, "HSE06": 3.94}, "last_filled_and_first_empty_levels'_shifts_from_the_polar_phase_eV": {"HSE06": [-0.11, -0.09]}}, "non-polar orthorhombic (Pbcn)": {"search": "PET-MAD relaxed 27 starts, of which 0 kept this phase, and r²SCAN+rVV10 refined 2.", "not_found": "In r²SCAN+rVV10 it relaxed to a structure nearer to the tetragonal phase. It ended 0.24 Å rms from the pure tetragonal phase, with 0 atoms over 0.7 Å from its sites, and 6% of the way to the monoclinic phase. That end lies at -97.8 meV per formula unit from the polar phase."}}, "r²SCAN+rVV10_structure_of_the_polar_phase": {"cell_A": [[10.578, 0.0, 0.0], [0.0, 10.142, 0.0], [0.0, 0.0, 10.166]], "fractional_positions": {"Si": "0.0261 0.9888 0.0067; 0.5264 0.4750 0.5392", "Zr": "0.0125 0.0137 0.4936; 0.9862 0.2351 0.2365; 0.9780 0.2381 0.7553; 0.0139 0.5122 0.9974; 0.0088 0.5073 0.5041; 0.9857 0.7466 0.2462; 0.9862 0.7487 0.7503; 0.2405 0.0139 0.2479; 0.2232 0.0046 0.7562; 0.2650 0.2466 0.0049; 0.2649 0.2450 0.5084; 0.2315 0.5046 0.7439; 0.2649 0.7413 0.9973; 0.2596 0.7478 0.4933; 0.5097 0.0043 0.0031; 0.5153 0.0185 0.4946; 0.4930 0.2470 0.2494; 0.4785 0.2341 0.7541; 0.5177 0.5089 0.9938; 0.4866 0.7432 0.2504; 0.7372 0.0055 0.2482; 0.7300 0.0116 0.7446; 0.7626 0.2441 0.9996; 0.7664 0.2479 0.4936; 0.7318 0.5159 0.2523; 0.7427 0.5088 0.7494; 0.7657 0.7493 0.9991; 0.7636 0.7432 0.4939", "Ce": "0.2374 0.5079 0.2554; 0.4884 0.7404 0.7370", "O": "0.1461 0.1468 0.1300; 0.1148 0.1495 0.3780; 0.1318 0.1461 0.6350; 0.0764 0.1113 0.8900; 0.0662 0.4038 0.1685; 0.1766 0.4098 0.4470; 0.0608 0.4110 0.6854; 0.1796 0.4057 0.9255; 0.1285 0.6536 0.1217; 0.1056 0.6473 0.3796; 0.1380 0.6440 0.6245; 0.1149 0.6446 0.8727; 0.0637 0.9178 0.1588; 0.1764 0.9095 0.4149; 0.0632 0.9086 0.6673; 0.1682 0.9072 0.9349; 0.3932 0.1100 0.1285; 0.3672 0.1238 0.3757; 0.3804 0.1023 0.6271; 0.3469 0.1103 0.8780; 0.3270 0.3368 0.1782; 0.4354 0.3656 0.4492; 0.3118 0.3333 0.6892; 0.4336 0.3400 0.9327; 0.3916 0.6154 0.1145; 0.3565 0.6359 0.3626; 0.4006 0.5781 0.5984; 0.3633 0.6020 0.8675; 0.3177 0.8502 0.1698; 0.4292 0.8559 0.4259; 0.3060 0.8393 0.6744; 0.4198 0.8484 0.9226; 0.6405 0.1419 0.1262; 0.6192 0.1524 0.3737; 0.6320 0.1530 0.6245; 0.5979 0.1351 0.8776; 0.5708 0.4121 0.1754; 0.6610 0.4220 0.4431; 0.5629 0.4041 0.6832; 0.6818 0.4059 0.9207; 0.6386 0.6420 0.1159; 0.6290 0.6653 0.3602; 0.6366 0.6144 0.6042; 0.6217 0.6388 0.8695; 0.5704 0.9089 0.1755; 0.6844 0.9191 0.4274; 0.5667 0.9179 0.6651; 0.6741 0.9037 0.9199; 0.9081 0.0963 0.0926; 0.8677 0.1101 0.3611; 0.8807 0.1091 0.6137; 0.8343 0.1355 0.8526; 0.8168 0.3359 0.1807; 0.9256 0.3464 0.4194; 0.8194 0.3484 0.6664; 0.9273 0.3515 0.9239; 0.8851 0.6067 0.1277; 0.8655 0.6077 0.3772; 0.8875 0.6149 0.6279; 0.8675 0.6201 0.8769; 0.8170 0.8402 0.1773; 0.9283 0.8484 0.4212; 0.8107 0.8395 0.6802; 0.9337 0.8725 0.9321"}}, "notes_on_the_results": {"doubts": ["In r²SCAN, the polar phase relaxed to a structure nearer to the tetragonal phase. It ended 0.32 Å rms from the pure tetragonal phase, with 1 atom over 0.7 Å from its sites, and 12% of the way to the antipolar phase.", "The cell that is listed as the monoclinic phase is strongly distorted, and lies 35% of the way to the tetragonal phase."]}, "run_times": ["one phase's search with PET-MAD, and its r²SCAN+rVV10 relaxations in our DFT code, 20 runs (96 atoms): 195 to 958 s each on 8 vCPUs (AMD EPYC, AMD EPYC 9755, Intel Xeon).", "tighter r²SCAN+rVV10 relaxations of the phases in our DFT code, 11 runs (96 atoms): 52 to 202 s each on 8 vCPUs (AMD EPYC 9755).", "r²SCAN+rVV10 single points in our DFT code, with a search for lower electronic states and Bader charges (96 atoms): 1,487 s on 8 vCPUs (AMD EPYC 9755).", "the phases, bands and saddle relaxed again in r²SCAN, in our DFT code, with steps from PET-MAD (96 atoms): 428 s on 8 vCPUs (AMD EPYC 9755).", "tighter r²SCAN relaxations of the phases in our DFT code (96 atoms): 165 s on 8 vCPUs (AMD EPYC 9755).", "r²SCAN single points in our DFT code, with a search for lower electronic states (96 atoms): 252 s on 8 vCPUs (AMD EPYC 9755).", "the phases, bands and saddle relaxed again in PBEsol, in our DFT code, with steps from PET-MAD (96 atoms): 231 s on 8 vCPUs (AMD EPYC 9755).", "tighter PBEsol relaxations of the phases in our DFT code (96 atoms): 155 s on 8 vCPUs (AMD EPYC 9755).", "PBEsol single points in our DFT code, with a search for lower electronic states (96 atoms): 225 s on 8 vCPUs (AMD EPYC 9755).", "the phases, bands and saddle relaxed again in LDA, in our DFT code, with steps from PET-MAD (96 atoms): 221 s on 8 vCPUs (AMD EPYC 9755).", "tighter LDA relaxations of the phases in our DFT code (96 atoms): 160 s on 8 vCPUs (AMD EPYC 9755).", "LDA single points in our DFT code, with a search for lower electronic states (96 atoms): 254 s on 8 vCPUs (AMD EPYC 9755).", "HSE06 single points in our DFT code, with a search for lower electronic states (96 atoms): 52 s on one H100.", "r²SCAN+rVV10 single points in our DFT code, with a search for lower electronic states (96 atoms): 229 s on 8 vCPUs (AMD EPYC 9755)."]}